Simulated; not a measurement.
{"formula": "MgAl2Se2S2", "space_group": "R-3m", "property": "lattice thermal conductivity", "of": {"temperature_K": 600}, "method": {"name": "the phonons' Boltzmann equation with three-phonon, four-phonon and isotope scattering, and wave-like tunnelling between branches, on forces from r²SCAN+rVV10", "program": "The DFT code, phono3py 4.13 and FourPhonon 1.3, with our own scripts for the force constants", "known_error": "In our test of r²SCAN+rVV10 near 300 K on 14 crystals of layers or chains, and none of molecules, it was typically a factor of 1.4 from the measured value, and mostly too high."}, "notes": ["The crystal is taken as perfectly ordered, and any mixing of its elements on one kind of site, as in a solid solution, would usually lower the conductivity, and greatly if their masses differ widely.", "The conductivity is a mean over directions, for the perfect lattice as it is at 0 K, whether or not that survives to this temperature.", "The force constants were fitted to the forces in 114 randomly displaced supercells, with Born charges found by perturbation theory with r²SCAN.", "Across weak bonds the value is the least sure: in three layered crystals, other random supercells moved it by 11 to 24%, and the ratio of the best direction to the worst by up to 37%.", "The strongest bonds set the cubic forces' share, which says little of a loosely held atom.", "The carriers' medians are weighted by the heat that each mode carries, and that of the free path needn't be the product of the other two. These medians follow whichever modes still carry the heat, so more scattering can raise them.", "The carriers' speed along a direction is only its part that way, and the figures that name no direction are of the mean.", "Branches are counted from the lowest at each wavevector.", "The phonons' mesh has 1,521 wavevectors, and a listed mode's share of the heat is that of all its equivalent wavevectors together. The modes nearest Γ also stand for the longer waves that the mesh misses, so their shares, and those of the lowest frequencies, depend on the mesh.", "Tunnelling between branches is in the conductivity, and is left out of the shares of the heat and of the medians.", "Wavevectors q are in the reciprocal axes of the conventional cell.", "The remaining notes are on the crystal's structure and ground state.", "The gap in r²SCAN+rVV10 is typically 20 to 30% too narrow, by our tests."], "caution": "Some of these results are doubtful; see the notes after them.", "values": {"conductivity_W_per_m_K": 7.2, "conductivity_by_axis_W_per_m_K": {"a": 10, "b": 10, "c": 1.2}, "isotopically_pure_conductivity_W_per_m_K": 7.4, "conductivity_in_100_nm_grains_W_per_m_K": 5.0, "conductivity_by_axis_within_one_100_nm_grain_W_per_m_K": {"a": 7.2, "b": 7.2, "c": 0.69}, "frequency_below_which_heat_is_carried_in_100_nm_grains_cm-1": {"50%": 86, "90%": 140}, "percent_of_heat_by_the_lowest_three_branches_in_100_nm_grains": 50, "lattice_thermal_diffusivity_mm2_per_s": 4.0, "isochoric_heat_capacity_MJ_per_m3_K": 1.79, "heat_carriers": {"median_free_path_nm": 27, "median_speed_km_per_s": 2.7, "median_lifetime_ps": 8.9, "percent_of_heat_capacity_that_carries_half_the_heat": 2.7}, "heat_carriers_along_the_best_direction": {"median_speed_km_per_s": 2.3, "median_lifetime_ps": 8.6, "percent_of_heat_capacity_that_carries_half_the_heat": 1.9}, "heat_carriers_along_the_worst_direction": {"median_speed_km_per_s": 1.7, "median_lifetime_ps": 33, "percent_of_heat_capacity_that_carries_half_the_heat": 0.09}, "frequency_below_which_heat_is_carried_cm-1": {"50%": 74, "90%": 127}, "percent_of_heat_by_frequency_cm-1": {"0 to 40": 16, "40 to 60": 22, "60 to 80": 16, "80 to 100": 19, "100 to 120": 13, "120 to 140": 7, "140 to 160": 3, "over 160": 5}, "percent_of_heat_by_branch": {"1": 15, "2": 20, "3": 22, "4": 15, "5": 7, "6": 6, "7 to 21": 14}, "modes_that_carry_the_most_heat": [{"branch": 3, "at": "q = (1/13, 0, 0)", "equivalent_wavevectors": 6, "frequency_cm-1": 45, "speed_km_per_s": 5.4, "lifetime_ps": 27, "percent_of_heat": 2.7}, {"branch": 3, "at": "q = (0, 1/13, 1/3)", "equivalent_wavevectors": 6, "frequency_cm-1": 45, "speed_km_per_s": 5.3, "lifetime_ps": 28, "percent_of_heat": 2.3}, {"branch": 3, "at": "q = (1/13, 0, 1/3)", "equivalent_wavevectors": 6, "frequency_cm-1": 45, "speed_km_per_s": 5.4, "lifetime_ps": 25, "percent_of_heat": 2.2}, {"branch": 2, "at": "q = (1/13, 0, 0)", "equivalent_wavevectors": 6, "frequency_cm-1": 26, "speed_km_per_s": 3.1, "lifetime_ps": 54, "percent_of_heat": 1.8}, {"branch": 3, "at": "q = (0, 1/13, 2/3)", "equivalent_wavevectors": 6, "frequency_cm-1": 46, "speed_km_per_s": 5.0, "lifetime_ps": 24, "percent_of_heat": 1.5}, {"branch": 2, "at": "q = (1/13, 0, 1/3)", "equivalent_wavevectors": 6, "frequency_cm-1": 27, "speed_km_per_s": 3.1, "lifetime_ps": 48, "percent_of_heat": 1.4}, {"branch": 3, "at": "q = (1/13, 0, 2/3)", "equivalent_wavevectors": 6, "frequency_cm-1": 45, "speed_km_per_s": 5.2, "lifetime_ps": 22, "percent_of_heat": 1.4}, {"branch": 2, "at": "q = (0, 1/13, 1/3)", "equivalent_wavevectors": 6, "frequency_cm-1": 25, "speed_km_per_s": 3.1, "lifetime_ps": 49, "percent_of_heat": 1.4}], "heat_capacity_weighted_anharmonic_linewidth_percent_of_frequency": 2.4, "cubic_forces_at_classical_thermal_displacements_percent_of_harmonic": 24, "four_phonon_percent_of_heat_carrying_phonons_scattering": 13, "tunnelling_percent_of_conductivity": 2}, "structure": {"cell": {"a": 3.799, "c": 37.658}, "sites": [["Mg", "3a", 0, 0, 0], ["Al", "6c", 0, 0, 0.2403], ["Se", "6c", 0, 0, 0.1218], ["S", "6c", 0, 0, 0.2977]], "relaxed_in": "r²SCAN+rVV10", "starting_structure": "a calculated one, made by putting other elements into a structure from the Materials Project or the Crystallography Open Database and relaxing it with the learned potential PET-OMat"}, "ground_state": {"method": "r²SCAN+rVV10", "program": "dft", "energy_above_hull_meV_per_atom": 2, "magnetic_order": "none"}, "notes_on_the_results": {"notes": ["The conductivity would be 18% higher without four-phonon scattering, and 8% lower in the relaxation-time approximation.", "Our own correction for the longest sound waves, which phono3py's mesh samples poorly, gives 8% of the conductivity.", "The grains' walls are taken to scatter every phonon. The conductivity in grains includes 0.16 W/(m K) of tunnelling, which was calculated again with the walls' scattering added to the modes' widths. The values by axis within one grain include tunnelling.", "By the fitted force constants, the lowest optical mode at Γ is 43 cm⁻¹, moving the atoms mostly perpendicular to c, with 75% of its kinetic energy on Se and 25% on Al; and the lowest mode of the waves that double the cell, at q = (0, 0, 3/2), is 18 cm⁻¹, moving the atoms mostly perpendicular to c, with 49% of its kinetic energy on Se, 24% on S and 17% on Al. Under 40 cm⁻¹ the fit can be off by tens of cm⁻¹, and can hide a weak instability. A mode can be low because its atoms are heavy, so these shares needn't show which atom is held most loosely.", "A separate calculation of its harmonic spectrum, by frozen waves, found no imaginary mode at its own wavevectors."]}, "run_times": {"this_property": ["Drawing of randomly displaced supercells: 1 s on 4 vCPUs (AMD EPYC).", "r²SCAN+rVV10 single point, 104 runs: from 6 s (21 atoms, 20 k-points) to 18 s (35 atoms, 24 k-points) on 16 vCPUs (AMD EPYC), summing to 17 min.", "r²SCAN+rVV10 single point, 14 runs (21 atoms, 18 k-points): 15 to 24 s each on 4 vCPUs (AMD EPYC), summing to 4.2 min.", "r²SCAN DFPT permittivity and Born charges with their ground state (7 atoms, 98 k-points, further k-points of its own for the field's response): 33 s on 4 vCPUs (AMD EPYC).", "phono3py and FourPhonon, phonon Boltzmann transport with three-phonon scattering and randomly sampled four-phonon processes, after a fit of force constants to given forces (7 atoms, 1,521 three-phonon q-points): 3.8 min on 16 vCPUs (AMD EPYC).", "Together these used 5.9 vCPU-hours."]}}